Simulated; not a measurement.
{"fragment": "CH3CH(CH2)CH3", "formula": "C4H9", "abbreviations": {"CH3CH(CH2)CH3": "isobutyl, C4H9"}, "face": "Al₃Ti(110)", "about": "Part of a network of reactions for the thermal atomic layer deposition of Al3Ti on itself. The slab was cut from the crystal at rev-vdW-DF2's lattice (a = 3.833, c = 8.610 Å), and is 8.1 Å thick, with its lowest 57% of atoms held and Al outermost. In rev-vdW-DF2 it had the lowest surface energy of 23 endings of 9 low-index faces that aren't polar, each in its smallest cell, at chemical potentials midway between those of the film's equilibria with its two neighbouring solids. In rev-vdW-DF2's tests of this slab with Cl, CO and an adatom, a finer k-mesh than the energies' moved an energy of adsorption by up to 0.03 eV (1.9%), a wider cell (where the site was the same) by 0.007 eV (0.5%), and more held layers by 0.07 eV (4.5%), where the percentages are of those energies' mean size.", "method": "Plane-wave PAW DFT. rev-vdW-DF2 made the structures and vibrations, from starts that learned potentials proposed, and r²SCAN+rVV10, optB88-vdW and RPBE are single points on those structures. optB88-vdW is close kin to rev-vdW-DF2, so their agreement shows little, and RPBE has no dispersion, so it binds large fragments too weakly. A star marks what is adsorbed. Each fragment is alone in its cell on a clean face, where a film that grows is crowded and rough. Energies are electronic, with no zero-point energy unless they say so. The slab is Al66Ti18, with its lowest 48 atoms held, in a cell of 1.40 nm² by 27.5 Å, with a dipole correction. Its k-mesh is 2×2 shifted for structures and 3×3 shifted for energies, which are extrapolated from a Gaussian smearing of 0.2 eV. Each energy had a search for lower electronic states. rev-vdW-DF2's also tested for a magnet, and the other methods have spin only where it found one. Free molecules and solids were relaxed in rev-vdW-DF2 too, in cells and meshes of their own, and each method has one cutoff for them and the slab. Atoms count as bonded within 1.22 times the sum of their covalent radii plus 0.1 Å, and hollows of different stacking aren't told apart. Wavenumbers are with the slab held still, so by the reduced mass the stretch of a bond to one of its atoms is too low, by up to about half where that atom is much the lighter.", "search": "The learned potential PET-MAD relaxed 112 starts, which were made by docking it at random sites. It then tried 64 changes to the lowest. Another learned potential relaxed 144 more starts. DFT relaxed 5 of the proposed structures.", "known_errors": ["Against 9 binding energies of H, O and small molecules on Ru, Rh and Ir, derived from measurements, the mean absolute error was 0.33 eV (29% of the mean size) in rev-vdW-DF2, 0.49 (43%) in r²SCAN+rVV10, 0.33 (29%) in optB88-vdW and 0.29 (25%) in RPBE. In rev-vdW-DF2, all of them were too strong. RPBE's error is mostly that of NH₃ and two alkanes, which it binds too weakly or not at all. In rev-vdW-DF2, 7 differences between them of over 0.2 eV (0.61 on average) were 25% off, and 100% had the right sign. So rev-vdW-DF2 missed our pass mark (0.2 eV and 25%, with differences under 50% off and 85% right in sign). Trends between faces are barely tested. No measured case had a halogen, a precursor or a large ligand, or was on Mo or a compound.", "A random 75 early fragments were searched again, about three times as hard and from another seed. In rev-vdW-DF2 that found a state over 0.1 eV lower (3% of a mean formation energy) in 6 of them, by at most 0.8 eV. The larger ones among them had had about 50 to 65 starts on PET-MAD, where later ones have 112."], "first_starts_that_became_something_else_on_PET-MAD": {"CH3C(CH2)CH3* + H*": 2}, "formation_energy_eV": {"reaction": "4 CH4(g) → CH3CH(CH2)CH3* + 3.5 H2(g)", "rev-vdW-DF2": 2.27, "r²SCAN+rVV10": 2.62, "optB88-vdW": 2.19, "RPBE": 3.31, "range": "1.12 eV, 43% of their mean size (0.43 eV without RPBE)", "signs": "agree"}, "in_rev-vdW-DF2": {"bonded": "C to 1 Al", "bonds_to_the_slab_Å": {"C1–Al(s)": [2.03]}, "own_bonds_Å": {"C1–C4": 1.53, "C4–C6": 1.53, "C4–C10": 1.53}, "bader_charge_e": -0.72, "bader_charges_e": {"C1": -0.63, "C4": 0.08, "C6": 0.01, "C10": 0.03}, "work_function_eV": {"clean": 4.3, "with_it": 4.32}, "largest_move_of_a_slab_atom_Å": 0.29, "poses_and_their_eV_above_it_on_the_structures_mesh": [["C to 1 Al", 0.0], ["C to 1 Al", 0.02]], "structure_Å": "C1 0.00 0.00 2.30; H2 -0.84 0.55 2.76; H3 -0.21 -1.08 2.44; C4 1.30 0.37 3.03; H5 2.16 -0.02 2.43; C6 1.47 1.89 3.13; H7 1.44 2.37 2.14; H8 2.42 2.16 3.61; H9 0.65 2.32 3.73; C10 1.39 -0.28 4.41; H11 2.34 -0.03 4.92; H12 0.56 0.06 5.05; H13 1.33 -1.38 4.33; Al(s) -0.04 0.25 0.29"}, "run_times": ["a search for a fragment's poses with the learned potential PET-MAD (97 atoms): 392 s on 16 vCPUs (AMD EPYC).", "relaxations with a learned potential, and not DFT (97 atoms): 21 s on one shared H100.", "rev-vdW-DF2 relaxation of a slab, 6 runs (84 to 97 atoms): 22 to 465 s each on 16 vCPUs (AMD EPYC, Intel Xeon).", "rev-vdW-DF2 single point on a slab, with a search for lower electronic states, 3 runs (84 to 97 atoms): 15 to 220 s each on 16 vCPUs (AMD EPYC).", "r²SCAN+rVV10 single point on a slab, with a search for lower electronic states, 2 runs (84 to 97 atoms): 85 to 452 s each on 16 vCPUs (AMD EPYC, Intel Xeon).", "optB88-vdW single point on a slab, with a search for lower electronic states, 2 runs (84 to 97 atoms): 29 to 189 s each on 16 vCPUs (AMD EPYC, Intel Xeon).", "RPBE single point on a slab, with a search for lower electronic states, 2 runs (84 to 97 atoms): 21 to 32 s each on 16 vCPUs (AMD EPYC).", "rev-vdW-DF2 force constants of an adsorbate by finite differences in the DFT code, 3 runs (97 atoms): 313 to 522 s each on 16 vCPUs (AMD EPYC, Intel Xeon)."]}